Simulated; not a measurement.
{"formula": "TlCuHgCl5", "space_group": "C2/c", "property": "magnetic ground state among collinear orders", "method": {"name": "r²SCAN+U+rVV10 (U = 3 eV on Cu)", "program": "dft", "known_error": "It can choose the wrong order, or give one to a crystal that really has none, and on three antiferromagnets of divalent Cu in our tests, r²SCAN with a U made the strongest coupling 1.3 to 1.9 times the measured one. Its competing phases and elements may have used any of our builds. Put on one zero, their energies agreed within 0.13 meV per atom in nine of ten, but about one magnetic run in fifty ended in another state."}, "notes": ["The moments are spins alone, and a site's is that within a sphere whose radius is about 0.4 of its atom's shortest bond.", "A label such as Cl2 counts that element's sites, in the structure's order.", "The values with spin–orbit coupling rest on a further run, with no atom moved and the spins started along c. All the others leave it out.", "In our tests on five chlorides and bromides, the gap in r²SCAN with a U was up to 1.5 eV too narrow.", "Where Cu is beyond divalent, the gap and the moments can be false: r²SCAN with a U gave both to LaCuO₃, whose films are paramagnetic metals (Wang et al., arXiv:2504.07369, 2025)."], "caution": "Some of these results are doubtful; see the notes after them.", "structure": {"cell": {"a": 8.131, "b": 12.455, "c": 9.057, "beta": 112.53}, "sites": [["Tl", "4e", 0, 0.347, 0.25], ["Cu", "4e", 0, 0.6774, 0.25], ["Hg", "4a", 0, 0, 0], ["Cl", "4e", 0, 0.0865, 0.25], ["Cl", "8f", 0.0912, 0.2105, 0.6028], ["Cl", "8f", 0.1572, 0.4358, 0.9474]], "relaxed_in": "r²SCAN+U+rVV10 (U = 3 eV on Cu)", "starting_structure": "a calculated one from the Alexandria database"}, "values": {"magnetic_order": "antiferromagnetic", "kind_of_order_is_decided_in_this_method": true, "net_moment_μB_per_formula_unit": 0.0, "site_moments_μB": {"Cu": [0.58, -0.58], "Cl2": [0.07, -0.07], "Cl3": [0.07, -0.07]}, "with_spin_orbit": {"sizes_of_spin_moments_μB": {"Cu": 0.58}}, "without_it_on_the_same_k_points": {"sizes_of_spin_moments_μB": {"Cu": 0.58}}, "list_of_orders": [{"order": "spins opposed in none of the Cu–Cu pairs at 5.12 Å, half at 6.33 Å and half at 7.44 Å", "energy_meV_per_magnetic_atom": -2.3}, {"order": "spins opposed in half of the Cu–Cu pairs at 5.12 Å, none at 6.33 Å and half at 7.44 Å", "energy_meV_per_magnetic_atom": -2.3}, {"order": "the ground state's order (spins opposed in all of the Cu–Cu pairs at 5.12 Å, all at 6.33 Å and none at 7.44 Å)", "energy_meV_per_magnetic_atom": -2.1}, {"order": "spins opposed in none of the Cu–Cu pairs at 5.12 Å, all at 6.33 Å and all at 7.44 Å", "energy_meV_per_magnetic_atom": -1.7}, {"order": "parallel spins", "energy_meV_per_magnetic_atom": 0}]}, "ground_state": {"method": "r²SCAN+U+rVV10", "program": "dft", "energy_above_hull_meV_per_atom": 77}, "notes_on_the_results": {"notes": ["By their coarse meshes of k-points, the list's energies can be several meV off.", "Spins are opposed in all of the Cu–Cu pairs at 5.12 Å and in all at 6.33 Å. The spins form alternating (001) layers, 4.2 Å apart.", "This is the lowest state found from 11 collinear starts. The list's distances and energies, per Cu, are from rougher runs with fewer k-points, on the structure relaxed from parallel spins. With the full k-points, and relaxed only where that promised a gain, this state lies 2.1 meV per Cu below parallel spins. Relaxing this order promised next to no gain, so its structure is the one to which the parallel start relaxed. The order that is lowest in the list has no final run to set against this one, so the pattern of the opposed spins is in doubt. The list leaves out further states, from −1.4 up.", "The electrons with a U may settle in several states, and this is the lowest that a search found in this cell."]}}